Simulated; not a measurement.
{"formula": "PtBe5", "space_group": "F-43m", "property": "phonon spectrum", "method": {"name": "harmonic phonons by finite displacements in r²SCAN", "program": "The DFT code for the forces and phonopy 4.13 for the interpolation, with our own scripts for the force constants and sums", "known_error": "In our tests of r²SCAN on insulators without moments, the highest optical frequency at Γ, without any longitudinal shift, was typically 1.3% from the measured one (91 crystals) and the entropy at 298 K 1.2% (62), with nine in ten within about 6 and 4%, but one soft polar mode was 30% too low."}, "notes": ["The force constants are from frozen waves at 6 distinct wavevectors, on a superlattice that is at least 11 Å across.", "The sums over the modes are given whether or not the crystal survives to each temperature, and leave out anharmonicity and thermal expansion.", "An instability between the calculated wavevectors could be missed, as could a weak one to a uniform strain.", "The Debye temperature is that of a Debye spectrum with the same mean frequency, and can lie far from the usual one, which rests on the sound waves.", "The dispersion's lines are in the reciprocal axes of the conventional cell, and run from Γ up to the wave that doubles the primitive cell. A point with * is interpolated, which is least sure for the lowest branches, and can make a real mode imaginary. Without the LO–TO splitting, its longitudinal modes may be too low at ζ = 0, and any interpolated point is less sure.", "The values leave out spin–orbit coupling.", "The remaining notes are on the crystal's structure and ground state.", "In an intermetallic compound, boride, carbide or silicide of a transition metal, the gap in r²SCAN can be too wide as well as too narrow."], "caution": "Some of these results are doubtful; see the notes after them.", "structure": {"cell": {"a": 5.961}, "sites": [["Pt", "4a", 0, 0, 0], ["Be", "4c", 0.25, 0.25, 0.25], ["Be", "16e", 0.6245, 0.6245, 0.6245]], "relaxed_in": "r²SCAN", "starting_structure": "a calculated one from the Materials Project"}, "values": {"has_imaginary_modes": false, "highest_frequency_cm-1": 886, "optical_frequencies_at_gamma_cm-1": [282, 282, 282, 366, 366, 366, 396, 396, 396, 591, 591, 753, 753, 753, 886], "frequencies_at_zone_boundary_cm-1": {"X": [125, 125, 144, 340, 340, 366, 366, 380, 497, 498, 500, 500, 550, 617, 646, 646, 801, 827], "L": [127, 127, 151, 329, 329, 368, 368, 377, 395, 502, 502, 546, 546, 562, 707, 725, 725, 866]}, "dispersion_cm-1": {"(ζ, 0, 0)": {"ζ = 0": [0, 0, 0, 282, 282, 282, 366, 366, 366, 396, 396, 396, 591, 591, 753, 753, 753, 886], "ζ = 1/4*": [62, 62, 92, 290, 290, 333, 370, 370, 378, 402, 406, 406, 587, 598, 743, 743, 759, 881], "ζ = 1/2": [102, 102, 136, 309, 309, 376, 376, 389, 408, 436, 436, 450, 571, 612, 713, 713, 774, 865], "ζ = 3/4*": [120, 120, 145, 328, 328, 373, 373, 386, 451, 476, 476, 522, 540, 618, 671, 671, 790, 842], "ζ = 1": [125, 125, 144, 340, 340, 366, 366, 380, 497, 498, 500, 500, 550, 617, 646, 646, 801, 827]}, "(ζ, ζ, 0)": {"ζ = 0": [0, 0, 0, 282, 282, 282, 366, 366, 366, 396, 396, 396, 591, 591, 753, 753, 753, 886], "ζ = 1/4*": [83, 89, 111, 299, 303, 355, 371, 376, 381, 403, 415, 436, 585, 598, 734, 743, 755, 877], "ζ = 1/2": [126, 126, 146, 331, 336, 365, 377, 403, 417, 428, 452, 533, 562, 596, 706, 713, 756, 853], "ζ = 3/4*": [129, 139, 141, 342, 356, 361, 362, 411, 444, 469, 469, 534, 559, 599, 672, 684, 784, 828], "ζ = 1": [125, 125, 144, 340, 340, 366, 366, 380, 497, 498, 500, 500, 550, 617, 646, 646, 801, 827]}, "(ζ, ζ, ζ)": {"ζ = 0": [0, 0, 0, 282, 282, 282, 366, 366, 366, 396, 396, 396, 591, 591, 753, 753, 753, 886], "ζ = 1/8*": [58, 58, 78, 290, 290, 317, 367, 372, 372, 401, 401, 407, 592, 592, 748, 748, 752, 883], "ζ = 1/4*": [99, 99, 123, 306, 306, 370, 372, 378, 378, 426, 426, 453, 589, 589, 737, 737, 745, 875], "ζ = 3/8*": [121, 121, 145, 321, 321, 374, 374, 375, 392, 469, 469, 525, 570, 570, 724, 728, 728, 868], "ζ = 1/2": [127, 127, 151, 329, 329, 368, 368, 377, 395, 502, 502, 546, 546, 562, 707, 725, 725, 866]}}, "density_of_states": {"bin_width_cm-1": 50, "percent_of_modes": [0, 1, 15, 0, 0, 1, 10, 18, 9, 8, 6, 9, 1, 6, 6, 5, 3, 3]}, "mean_frequency_cm-1": 455, "mean_frequency_by_element_cm-1": {"Pt": 134, "Be": 520}, "debye_temperature_of_the_mean_frequency_K": 874, "widest_gap_cm-1": 131, "branch_groups": [{"branches": 3, "range_cm-1": [0, 151], "kinetic_energy_percent": {"Pt": 98}}, {"branches": 11, "range_cm-1": [282, 618], "kinetic_energy_percent": {"Be": 99}}, {"branches": 3, "range_cm-1": [646, 801], "kinetic_energy_percent": {"Be": 100}}, {"branches": 1, "range_cm-1": [815, 886], "kinetic_energy_percent": {"Be": 100}}], "zero_point_energy_meV_per_atom": 84.7, "vibrational_free_energy_meV_per_atom": {"50 K": 85, "100 K": 84, "200 K": 78, "298 K": 67, "600 K": 1, "1000 K": -140}, "vibrational_entropy_J_per_K_mol_atoms": {"50 K": 0.6, "100 K": 2.6, "200 K": 8.1, "298 K": 13.8, "600 K": 27.7, "1000 K": 39.6}, "isochoric_heat_capacity_J_per_K_mol_atoms": {"50 K": 1.6, "100 K": 4.7, "200 K": 11.9, "298 K": 16.7, "600 K": 22.3, "1000 K": 23.9}, "isochoric_specific_heat_at_298_K_J_per_g_K": 0.418, "mean_on_site_force_constant_N_per_m": {"Pt": 225, "Be": 158}, "rms_displacement_along_one_axis_at_298_K_Å": {"Pt": 0.05, "Be": 0.075}, "rms_displacement_along_one_axis_at_0_K_Å": {"Pt": 0.026, "Be": 0.063}}, "ground_state": {"method": "r²SCAN", "program": "dft", "energy_above_hull_meV_per_atom": 0, "magnetic_order": "none"}, "notes_on_the_results": {"notes": ["With so small a gap the electrons are smeared by 0.15 eV, as a metal's are, which can put some of them across it.", "The band gap in r²SCAN is too small for Born charges, so the LO–TO splitting is left out near Γ, and the top of each band of modes may be too low. So may the highest frequency, and any gap between the bands may be too wide or not be real.", "The zone's boundary is listed only where a wave doubles the cell. The softest mode there has 99% of its kinetic energy on Pt, and moves the atoms mostly across the wavevector. Pt moves furthest."]}, "run_times": {"this_property": ["r²SCAN single point (6 atoms, 12×12×12 k-mesh): 8 s on 4 vCPUs (AMD EPYC).", "r²SCAN single point, 24 runs: from 10 s (6 atoms, 12×12×12 k-mesh) to 44 s (24 atoms, 432 k-points) on 16 vCPUs (AMD EPYC), summing to 8.8 min.", "phonopy, phonon spectrum and thermal properties from given force constants (6 atoms): 2 s on 4 vCPUs (AMD EPYC).", "phonopy, phonon density of states from given force constants (6 atoms): 3 s on 4 vCPUs (AMD EPYC).", "phonopy, phonon dispersion from given force constants (6 atoms): 2 s on 4 vCPUs (AMD EPYC).", "Together these used 2.4 vCPU-hours."]}}